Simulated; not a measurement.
{"formula": "Ba3Lu2O5S", "space_group": "P4/mmm", "property": "band gap", "method": {"name": "HSE06, without phonons or spin–orbit coupling, but for the values that name the coupling", "program": "dft", "known_error": "In our tests on 150 semiconductors to which it gave 1 to 4 eV, HSE06 missed the measured gap by 0.3 eV on average, and was up to about 1 eV too narrow in ionic ones."}, "structure": {"cell": {"a": 4.307, "c": 11.404}, "sites": [["Ba", "1a", 0, 0, 0], ["Ba", "2g", 0, 0, 0.3492], ["Lu", "2h", 0.5, 0.5, 0.1823], ["O", "1c", 0.5, 0.5, 0], ["O", "4i", 0, 0.5, 0.2059], ["S", "1d", 0.5, 0.5, 0.5]], "relaxed_in": "r²SCAN", "starting_structure": "a calculated one, made by putting other elements into a structure from the Materials Project or the Crystallography Open Database and relaxing it with the learned potential PET-OMat"}, "values": {"band_gap_eV": 3.94, "gap_type": "direct", "valence_top_at": "Γ", "conduction_bottom_at": "Γ", "least_direct_gap_eV": 3.94, "band_gap_with_spin_orbit_eV": 3.9}, "ground_state": {"method": "r²SCAN", "program": "dft", "energy_above_hull_meV_per_atom": 19, "band_gap_eV": 3.28, "magnetic_order": "none"}, "notes_on_the_results": {"notes": ["The gap with spin–orbit coupling is HSE06's, less the 0.04 eV that the coupling takes from the gap in r²SCAN on this structure."]}, "run_times": {"this_property": ["HSE06 single point with band energies (11 atoms, 36 k-points, bands at 2 k-points): 7 s on 16 vCPUs (AMD EPYC).", "r²SCAN+SOC single point with band energies (11 atoms, 50 k-points, with a search for the band edges over many further k-points): 6 s on 16 vCPUs (AMD EPYC).", "Together these used 3.5 vCPU-minutes.", "Of these, the runs added for a study of the band edges with spin–orbit coupling (methods run: r²SCAN+SOC) used 96 vCPU-seconds.", "A calculation may also rest on runs that weren't added for it."]}}